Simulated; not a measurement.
{"formula": "C24H22Cu2I2N4", "space_group": "P-1", "property": "band gap under pressure", "method": {"name": "r²SCAN+rVV10, from cells of slightly less and more volume with the shape and atoms relaxed, at 0 K", "program": "dft", "known_error": "In our tests of r²SCAN on nine mostly stiff crystals without moments, the gap's dE/d ln V was on average 1.0 eV from the measured one and its dE/dP 7 meV per GPa, though a soft crystal's error per GPa can be many times that."}, "notes": ["Its molecules, chains or layers are only weakly bound to one another, so the modulus, and any slope per GPa, is rough.", "The slopes leave out spin–orbit coupling, which can change them.", "The remaining notes are on the crystal's structure and ground state.", "r²SCAN binds monovalent Cu in halides too weakly against divalent Cu and the metal, by 0.3 to 0.5 eV for each Cu atom in our tests against measurement. So it makes the real CuCl, CuBr and CuI unstable, and halides with less Cu too stable.", "r²SCAN+rVV10 puts Cu's and Ag's filled d levels too high, so such a compound's gap is typically 0.6 to 1.1 eV too narrow, and can close."], "caution": "Some of these results are doubtful; see the notes after them.", "values": {"gap_slope_with_pressure_meV_per_GPa": -34.7, "gap_slope_with_log_volume_eV": 0.46, "least_direct_gap_slope_with_log_volume_eV": 0.2, "hydrostatic_bulk_modulus_GPa": 13.4}, "structure": {"cell": {"a": 6.899, "b": 8.633, "c": 10.395, "alpha": 66.49, "beta": 86.43, "gamma": 78.12}, "sites": [["N", "2i", 0.1855, 0.2805, 0.256], ["N", "2i", 0.2244, 0.5426, 0.1098], ["H", "2i", 0.0506, 0.6283, 0.3217], ["H", "2i", 0.0629, 0.4113, 0.4365], ["H", "2i", 0.095, 0.8051, 0.0126], ["H", "2i", 0.2454, 0.0143, 0.155], ["H", "2i", 0.2214, 0.7503, 0.4357], ["H", "2i", 0.3504, 0.7481, 0.9799], ["H", "2i", 0.2947, 0.6129, 0.8157], ["H", "2i", 0.3126, 0.0794, 0.901], ["H", "2i", 0.2792, 0.7499, 0.1455], ["H", "2i", 0.3295, 0.3728, 0.7355], ["H", "2i", 0.4854, 0.2518, 0.4409], ["Cu", "2i", 0.0793, 0.104, 0.4089], ["C", "2i", 0.1463, 0.5003, 0.359], ["C", "2i", 0.1848, 0.4402, 0.2428], ["C", "2i", 0.2365, 0.7229, 0.0587], ["C", "2i", 0.2298, 0.278, 0.125], ["C", "2i", 0.25, 0.444, 0.0307], ["C", "2i", 0.2558, 0.143, 0.0809], ["C", "2i", 0.2843, 0.4836, 0.8889], ["C", "2i", 0.2922, 0.1809, 0.9398], ["C", "2i", 0.3027, 0.3487, 0.8451], ["C", "2i", 0.3319, 0.5013, 0.4292], ["C", "2i", 0.3437, 0.6398, 0.4637], ["C", "2i", 0.4906, 0.3613, 0.4662], ["I", "2i", 0.2003, 0.0081, 0.6601]], "relaxed_in": "r²SCAN+rVV10", "starting_structure": "a measured one from the Crystallography Open Database"}, "ground_state": {"method": "r²SCAN+rVV10", "program": "dft", "energy_above_hull_meV_per_atom": 158, "band_gap_eV": 2.17, "band_gap_with_spin_orbit_eV": 2.15, "magnetic_order": "none"}, "notes_on_the_results": {"notes": ["With 2% less and more volume (steps of 0.02 in ln V), and the shape and atoms relaxed, the pressure changes by +0.29 and −0.24 GPa, which is a bulk modulus of 13.4 GPa. Each 1% of volume changes a by 0.47%, b by 0.29% and c by 0.17%, and the angles too.", "The r²SCAN+rVV10 gap changes by −10 meV when squeezed and by +9 meV when stretched, so dE/d ln V is 0.46 eV and dE/dP is −34.7 meV per GPa.", "The least direct gap changes by −4 meV when squeezed and by +4 meV when stretched, so its dE/d ln V is 0.20 eV and its dE/dP is −14.8 meV per GPa.", "A slope of under 1 eV in the volume is within the method's error, so even its sign is unsure.", "The remaining notes are on the crystal's structure and ground state.", "Its volume ends 6% smaller than in the measured structure from which it began. The calculation leaves out thermal and zero-point expansion."]}, "run_times": {"this_property": ["r²SCAN+rVV10 relaxation in a fixed cell, 11 runs (54 atoms, 72 k-points): from 24 s (1 step) to 1.9 min (9 steps) on 16 vCPUs, summing to 13 min.", "r²SCAN+rVV10 single point with band energies, 3 runs (54 atoms, 24 k-points): from 20 s (bands at 81 k-points) to 27 s (bands at 57 k-points) on 16 vCPUs (AMD EPYC), summing to 71 s.", "Together these used 3.7 vCPU-hours."]}}